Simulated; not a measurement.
{"series": "ZrO2 with n Gd on cation sites and n Nb on cation sites, in a cell of 32 formula units, stress-free", "what_changes": "the number n", "about": "These values are gathered from the members' own records, and the series may have further members that aren't given here. A pair of members is compared in the methods that have both. The methods disagree on it if two put it in opposite orders, each by more than any stated margin, and it's otherwise too close to tell if one is within that margin. Signs are counted likewise. A percentage is null where the mean size is within the margin. Agreement between methods doesn't show that they're right.", "quantities": [{"quantity": "the monoclinic (P2₁/c) phase's energy over the polar phase's, in meV per formula unit", "methods_and_checks": ["DFT, from structures that the learned potential PET-MAD proposed. Each semilocal functional has its own relaxations, and any other method is a single point on those of r²SCAN+rVV10. The nearest checks against measurements follow, for r²SCAN+rVV10. The tetragonal phase's energy over the monoclinic's at 0 K, against the heats of that change in hot HfO2 and ZrO2: 28% too high on 2 values (mark 30%); the change is 98% off. This missed our marks. Whether the dopants with which one lab found a high remanent polarisation (Y, La, Sr, Ba, Nd, Sm and Er) favour polar over monoclinic HfO2, at 6.25%, more than those with a low one (Al, Ga, In, Mg, Co and Ni): 42 of 42 pairs go the right way. This met our marks. The order within either group wasn't tested. Which way HfO2's phases move with more Y, Sr, Ba, Mg or Ce, against experiment: 5 of 6 go the right way. This met our marks. The wrong one is Mg's."], "members": [{"member": "n = 0 (Zr32O64)", "r²SCAN+rVV10": -34.2, "r²SCAN": -50.4, "PBEsol": -52.7, "LDA": -39.5, "HSE06": -62.7, "RPA@r²SCAN": -39.3}, {"member": "n = 1 (Zr30GdNbO64)", "r²SCAN+rVV10": -30.0, "r²SCAN": -45.4, "PBEsol": -48.4, "LDA": -35.7, "HSE06": -56.5}, {"member": "n = 2 (Zr28Gd2Nb2O64)", "r²SCAN+rVV10": -24.8, "r²SCAN": -40.3, "PBEsol": -43.5, "LDA": -30.7, "HSE06": -51.0}, {"member": "n = 4 (Zr24Gd4Nb4O64)", "r²SCAN+rVV10": -9.9, "r²SCAN": -23.7, "PBEsol": -29.5, "LDA": -17.6, "HSE06": -32.4}], "agreement": {"margin": 2.0, "all methods": {"on_each_member's_sign": {"agree": 4, "disagree": 0}, "on_each_pair's_order": {"agree": 6, "disagree": 0}}, "r²SCAN against r²SCAN+rVV10": {"on_each_member's_sign": {"agree": 4, "disagree": 0}, "on_each_pair's_order": {"agree": 6, "disagree": 0}, "mean_difference": -15.2, "mean_absolute_difference_as_percent_of_the_mean_size": 61.6, "mean_absolute_difference_in_changes_between_members_as_percent_of_their_mean_size": 9.3}, "PBEsol against r²SCAN+rVV10": {"on_each_member's_sign": {"agree": 4, "disagree": 0}, "on_each_pair's_order": {"agree": 6, "disagree": 0}, "mean_difference": -18.8, "mean_absolute_difference_as_percent_of_the_mean_size": 76.0, "mean_absolute_difference_in_changes_between_members_as_percent_of_their_mean_size": 4.9}, "LDA against r²SCAN+rVV10": {"on_each_member's_sign": {"agree": 4, "disagree": 0}, "on_each_pair's_order": {"agree": 6, "disagree": 0}, "mean_difference": -6.15, "mean_absolute_difference_as_percent_of_the_mean_size": 24.9, "mean_absolute_difference_in_changes_between_members_as_percent_of_their_mean_size": 9.5}, "HSE06 against r²SCAN+rVV10": {"on_each_member's_sign": {"agree": 4, "disagree": 0}, "on_each_pair's_order": {"agree": 6, "disagree": 0}, "mean_difference": -25.9, "mean_absolute_difference_as_percent_of_the_mean_size": 104.9, "mean_absolute_difference_in_changes_between_members_as_percent_of_their_mean_size": 23.4}}}, {"quantity": "the tetragonal (P4₂/nmc) phase's energy over the polar phase's, in meV per formula unit", "methods_and_checks": ["DFT, from structures that the learned potential PET-MAD proposed. Each semilocal functional has its own relaxations, and any other method is a single point on those of r²SCAN+rVV10. The nearest checks against measurements follow, for r²SCAN+rVV10. The tetragonal phase's energy over the monoclinic's at 0 K, against the heats of that change in hot HfO2 and ZrO2: 28% too high on 2 values (mark 30%); the change is 98% off. This missed our marks. Whether the dopants with which one lab found a high remanent polarisation (Y, La, Sr, Ba, Nd, Sm and Er) favour polar over monoclinic HfO2, at 6.25%, more than those with a low one (Al, Ga, In, Mg, Co and Ni): 42 of 42 pairs go the right way. This met our marks. The order within either group wasn't tested. Which way HfO2's phases move with more Y, Sr, Ba, Mg or Ce, against experiment: 5 of 6 go the right way. This met our marks. The wrong one is Mg's."], "members": [{"member": "n = 0 (Zr32O64)", "r²SCAN+rVV10": 26.8, "r²SCAN": 30.4, "PBEsol": 26.0, "LDA": 10.1, "HSE06": 31.7, "RPA@r²SCAN": 24.3}, {"member": "n = 1 (Zr30GdNbO64)", "r²SCAN+rVV10": 19.5, "r²SCAN": 22.7, "PBEsol": 19.7, "LDA": 4.8, "HSE06": 23.7}, {"member": "n = 2 (Zr28Gd2Nb2O64)", "r²SCAN+rVV10": 7.5, "r²SCAN": 10.5, "PBEsol": 8.7, "LDA": -5.3, "HSE06": 11.1}, {"member": "n = 4 (Zr24Gd4Nb4O64)", "r²SCAN+rVV10": -31.5, "r²SCAN": -29.4, "PBEsol": -26.0, "LDA": -34.7, "HSE06": -30.5}], "agreement": {"margin": 2.0, "all methods": {"on_each_member's_sign": {"agree": 3, "disagree": 1}, "on_each_pair's_order": {"agree": 6, "disagree": 0}}, "r²SCAN against r²SCAN+rVV10": {"on_each_member's_sign": {"agree": 4, "disagree": 0}, "on_each_pair's_order": {"agree": 6, "disagree": 0}, "mean_difference": 2.97, "mean_absolute_difference_as_percent_of_the_mean_size": 14.0, "mean_absolute_difference_in_changes_between_members_as_percent_of_their_mean_size": 2.5}, "PBEsol against r²SCAN+rVV10": {"on_each_member's_sign": {"agree": 4, "disagree": 0}, "on_each_pair's_order": {"agree": 6, "disagree": 0}, "mean_difference": 1.52, "mean_absolute_difference_as_percent_of_the_mean_size": 9.0, "mean_absolute_difference_in_changes_between_members_as_percent_of_their_mean_size": 10.6}, "LDA against r²SCAN+rVV10": {"on_each_member's_sign": {"agree": 3, "disagree": 1}, "on_each_pair's_order": {"agree": 6, "disagree": 0}, "mean_difference": -11.9, "mean_absolute_difference_as_percent_of_the_mean_size": 55.6, "mean_absolute_difference_in_changes_between_members_as_percent_of_their_mean_size": 22.7}, "HSE06 against r²SCAN+rVV10": {"on_each_member's_sign": {"agree": 4, "disagree": 0}, "on_each_pair's_order": {"agree": 6, "disagree": 0}, "mean_difference": 3.42, "mean_absolute_difference_as_percent_of_the_mean_size": 16.1, "mean_absolute_difference_in_changes_between_members_as_percent_of_their_mean_size": 6.6}}}, {"quantity": "the polar phase's gap, in eV", "methods_and_checks": ["DFT, from structures that the learned potential PET-MAD proposed. Each semilocal functional has its own relaxations, and any other method is a single point on those of r²SCAN+rVV10. The gap counts a defect's level. The nearest checks against measurements follow. The HSE06 gap, against a film of Hf0.5Zr0.5O2: 6% too high on 1 value (mark 10%). This met our marks."], "members": [{"member": "n = 0 (Zr32O64)", "r²SCAN+rVV10": 4.4, "r²SCAN": 4.4, "PBEsol": 3.87, "LDA": 3.9, "HSE06": 5.52, "G₀W₀@r²SCAN": 5.76}, {"member": "n = 1 (Zr30GdNbO64)", "r²SCAN+rVV10": 3.57, "r²SCAN": 3.58, "PBEsol": 3.15, "LDA": 3.16, "HSE06": 4.66}, {"member": "n = 2 (Zr28Gd2Nb2O64)", "r²SCAN+rVV10": 3.58, "r²SCAN": 3.59, "PBEsol": 3.16, "LDA": 3.17, "HSE06": 4.68}, {"member": "n = 4 (Zr24Gd4Nb4O64)", "r²SCAN+rVV10": 3.51, "r²SCAN": 3.55, "PBEsol": 3.08, "LDA": 3.08, "HSE06": 4.6}], "agreement": {"margin": 0.03, "all methods": {"on_each_member's_sign": {"agree": 4, "disagree": 0}, "on_each_pair's_order": {"agree": 4, "disagree": 0, "too_close_to_tell": 2}}, "r²SCAN against r²SCAN+rVV10": {"on_each_member's_sign": {"agree": 4, "disagree": 0}, "on_each_pair's_order": {"agree": 4, "disagree": 0, "too_close_to_tell": 2}, "mean_difference": 0.015, "mean_absolute_difference_as_percent_of_the_mean_size": 0.4, "mean_absolute_difference_in_changes_between_members_as_percent_of_their_mean_size": 4.5}, "PBEsol against r²SCAN+rVV10": {"on_each_member's_sign": {"agree": 4, "disagree": 0}, "on_each_pair's_order": {"agree": 5, "disagree": 0, "too_close_to_tell": 1}, "mean_difference": -0.45, "mean_absolute_difference_as_percent_of_the_mean_size": 12.0, "mean_absolute_difference_in_changes_between_members_as_percent_of_their_mean_size": 12.7}, "LDA against r²SCAN+rVV10": {"on_each_member's_sign": {"agree": 4, "disagree": 0}, "on_each_pair's_order": {"agree": 5, "disagree": 0, "too_close_to_tell": 1}, "mean_difference": -0.438, "mean_absolute_difference_as_percent_of_the_mean_size": 11.6, "mean_absolute_difference_in_changes_between_members_as_percent_of_their_mean_size": 10.8}, "HSE06 against r²SCAN+rVV10": {"on_each_member's_sign": {"agree": 4, "disagree": 0}, "on_each_pair's_order": {"agree": 5, "disagree": 0, "too_close_to_tell": 1}, "mean_difference": 1.1, "mean_absolute_difference_as_percent_of_the_mean_size": 29.2, "mean_absolute_difference_in_changes_between_members_as_percent_of_their_mean_size": 3.7}}}, {"quantity": "the barrier to uniform reversal by the tetragonal structure, in meV per formula unit", "methods_and_checks": ["DFT, from structures that the learned potential PET-MAD proposed. Each semilocal functional has its own relaxations, and any other method is a single point on those of r²SCAN+rVV10. A barrier is its top over the starting state, so it leaves out the larger climb from any lower structure on the way. Barriers have no measured values. The nearest checks against measurements follow, for r²SCAN+rVV10. The steepest slope of a uniform reversal's energy against its polarisation, on the route where it's least, against the coercive fields along c of (111) HfO2 films with Ce, Y or Zr: 7.7 times as large on 5 values (mark 50%). This missed our marks. Films switch by nuclei and moving walls."], "members": [{"member": "n = 0 (Zr32O64)", "r²SCAN+rVV10": 42.2, "r²SCAN": 40.8, "PBEsol": 41.5, "LDA": 39.0, "HSE06": 41.1, "RPA@r²SCAN": 45.6}, {"member": "n = 1 (Zr30GdNbO64)", "r²SCAN+rVV10": 36.5, "r²SCAN": 34.8, "PBEsol": 36.5, "LDA": 34.7, "HSE06": 34.7}, {"member": "n = 2 (Zr28Gd2Nb2O64)", "r²SCAN+rVV10": 28.8, "r²SCAN": 27.1, "PBEsol": 29.1, "LDA": 28.0, "HSE06": 25.6}, {"member": "n = 4 (Zr24Gd4Nb4O64)", "r²SCAN+rVV10": 18.9, "r²SCAN": 16.2, "PBEsol": 20.7, "LDA": 21.2, "HSE06": 15.5}], "agreement": {"margin": 2.0, "all methods": {"on_each_member's_sign": {"agree": 4, "disagree": 0}, "on_each_pair's_order": {"agree": 6, "disagree": 0}}, "r²SCAN against r²SCAN+rVV10": {"on_each_member's_sign": {"agree": 4, "disagree": 0}, "on_each_pair's_order": {"agree": 6, "disagree": 0}, "mean_difference": -1.88, "mean_absolute_difference_as_percent_of_the_mean_size": 5.9, "mean_absolute_difference_in_changes_between_members_as_percent_of_their_mean_size": 5.0}, "PBEsol against r²SCAN+rVV10": {"on_each_member's_sign": {"agree": 4, "disagree": 0}, "on_each_pair's_order": {"agree": 6, "disagree": 0}, "mean_difference": 0.35, "mean_absolute_difference_as_percent_of_the_mean_size": 2.2, "mean_absolute_difference_in_changes_between_members_as_percent_of_their_mean_size": 10.1}, "LDA against r²SCAN+rVV10": {"on_each_member's_sign": {"agree": 4, "disagree": 0}, "on_each_pair's_order": {"agree": 6, "disagree": 0}, "mean_difference": -0.875, "mean_absolute_difference_as_percent_of_the_mean_size": 6.4, "mean_absolute_difference_in_changes_between_members_as_percent_of_their_mean_size": 22.6}, "HSE06 against r²SCAN+rVV10": {"on_each_member's_sign": {"agree": 4, "disagree": 0}, "on_each_pair's_order": {"agree": 6, "disagree": 0}, "mean_difference": -2.37, "mean_absolute_difference_as_percent_of_the_mean_size": 7.5, "mean_absolute_difference_in_changes_between_members_as_percent_of_their_mean_size": 10.7}}}, {"quantity": "the barrier to uniform reversal across the cation planes, in meV per formula unit", "methods_and_checks": ["DFT, from structures that the learned potential PET-MAD proposed. Each semilocal functional has its own relaxations, and any other method is a single point on those of r²SCAN+rVV10. A barrier is its top over the starting state, so it leaves out the larger climb from any lower structure on the way. Barriers have no measured values. The nearest checks against measurements follow, for r²SCAN+rVV10. The steepest slope of a uniform reversal's energy against its polarisation, on the route where it's least, against the coercive fields along c of (111) HfO2 films with Ce, Y or Zr: 7.7 times as large on 5 values (mark 50%). This missed our marks. Films switch by nuclei and moving walls."], "members": [{"member": "n = 0 (Zr32O64)", "r²SCAN+rVV10": 129.1, "r²SCAN": 142.4, "PBEsol": 134.8, "LDA": 130.7, "HSE06": 163.8, "RPA@r²SCAN": 144.0}, {"member": "n = 1 (Zr30GdNbO64)", "r²SCAN+rVV10": 126.7, "r²SCAN": 139.7, "PBEsol": 131.8, "LDA": 128.2, "HSE06": 160.4}, {"member": "n = 2 (Zr28Gd2Nb2O64)", "r²SCAN+rVV10": 119.9, "r²SCAN": 132.4, "PBEsol": 124.9, "LDA": 122.4, "HSE06": 152.3}, {"member": "n = 4 (Zr24Gd4Nb4O64)", "r²SCAN+rVV10": 108.9, "r²SCAN": 120.8, "PBEsol": 112.7, "LDA": 111.5, "HSE06": 138.2}], "agreement": {"margin": 2.0, "all methods": {"on_each_member's_sign": {"agree": 4, "disagree": 0}, "on_each_pair's_order": {"agree": 6, "disagree": 0}}, "r²SCAN against r²SCAN+rVV10": {"on_each_member's_sign": {"agree": 4, "disagree": 0}, "on_each_pair's_order": {"agree": 6, "disagree": 0}, "mean_difference": 12.7, "mean_absolute_difference_as_percent_of_the_mean_size": 10.5, "mean_absolute_difference_in_changes_between_members_as_percent_of_their_mean_size": 7.0}, "PBEsol against r²SCAN+rVV10": {"on_each_member's_sign": {"agree": 4, "disagree": 0}, "on_each_pair's_order": {"agree": 6, "disagree": 0}, "mean_difference": 4.9, "mean_absolute_difference_as_percent_of_the_mean_size": 4.0, "mean_absolute_difference_in_changes_between_members_as_percent_of_their_mean_size": 8.6}, "LDA against r²SCAN+rVV10": {"on_each_member's_sign": {"agree": 4, "disagree": 0}, "on_each_pair's_order": {"agree": 6, "disagree": 0}, "mean_difference": 2.05, "mean_absolute_difference_as_percent_of_the_mean_size": 1.7, "mean_absolute_difference_in_changes_between_members_as_percent_of_their_mean_size": 6.2}, "HSE06 against r²SCAN+rVV10": {"on_each_member's_sign": {"agree": 4, "disagree": 0}, "on_each_pair's_order": {"agree": 6, "disagree": 0}, "mean_difference": 32.5, "mean_absolute_difference_as_percent_of_the_mean_size": 26.8, "mean_absolute_difference_in_changes_between_members_as_percent_of_their_mean_size": 26.0}}}, {"quantity": "the barrier on the lowest free path found, in meV per formula unit", "methods_and_checks": ["DFT, from structures that the learned potential PET-MAD proposed. Each semilocal functional has its own relaxations, and any other method is a single point on those of r²SCAN+rVV10. A barrier is its top over the starting state, so it leaves out the larger climb from any lower structure on the way. On a free path the rows of atoms needn't reverse in step, so its barrier depends on the cell's size. The main method is r²SCAN+rVV10. The other methods have only the saddle that is highest in the main one. Barriers have no measured values. The nearest checks against measurements follow, for r²SCAN+rVV10. The steepest slope of a uniform reversal's energy against its polarisation, on the route where it's least, against the coercive fields along c of (111) HfO2 films with Ce, Y or Zr: 7.7 times as large on 5 values (mark 50%). This missed our marks. Films switch by nuclei and moving walls."], "members": [{"member": "n = 0 (Zr32O64)", "note": "Its rows are in step at its top.", "r²SCAN+rVV10": 42.2, "r²SCAN": 40.8, "PBEsol": 41.6, "LDA": 38.3, "HSE06": 40.9}, {"member": "n = 1 (Zr30GdNbO64)", "r²SCAN+rVV10": 31.7, "r²SCAN": 31.0, "PBEsol": 31.2, "LDA": 27.1, "HSE06": 30.7}, {"member": "n = 2 (Zr28Gd2Nb2O64)", "r²SCAN+rVV10": 25.4, "r²SCAN": 23.6, "PBEsol": 25.9, "LDA": 24.0, "HSE06": 22.6}, {"member": "n = 4 (Zr24Gd4Nb4O64)", "note": "Its own record lists a doubt. On the free path HSE06 has only a point at the r²SCAN+rVV10 top, and is much lower there. Its own top may lie elsewhere on that path and be higher. The free path's top lies at 0.37 eV a cell in PET-MAD and 0.26 in r²SCAN+rVV10, where an atom has moved 0.66 Å from the path. So the search is a poor guide here, and it wasn't tested that this saddle still joins the two states.", "r²SCAN+rVV10": 8.0, "r²SCAN": 4.1, "PBEsol": 10.5, "LDA": 11.9, "HSE06": 0.1}], "agreement": {"margin": 2.0, "all methods": {"on_each_member's_sign": {"agree": 3, "disagree": 0, "too_close_to_tell": 1}, "on_each_pair's_order": {"agree": 6, "disagree": 0}}, "r²SCAN against r²SCAN+rVV10": {"on_each_member's_sign": {"agree": 4, "disagree": 0}, "on_each_pair's_order": {"agree": 6, "disagree": 0}, "mean_difference": -1.95, "mean_absolute_difference_as_percent_of_the_mean_size": 7.3, "mean_absolute_difference_in_changes_between_members_as_percent_of_their_mean_size": 9.2}, "PBEsol against r²SCAN+rVV10": {"on_each_member's_sign": {"agree": 4, "disagree": 0}, "on_each_pair's_order": {"agree": 6, "disagree": 0}, "mean_difference": 0.475, "mean_absolute_difference_as_percent_of_the_mean_size": 3.8, "mean_absolute_difference_in_changes_between_members_as_percent_of_their_mean_size": 9.5}, "LDA against r²SCAN+rVV10": {"on_each_member's_sign": {"agree": 4, "disagree": 0}, "on_each_pair's_order": {"agree": 6, "disagree": 0}, "mean_difference": -1.5, "mean_absolute_difference_as_percent_of_the_mean_size": 12.9, "mean_absolute_difference_in_changes_between_members_as_percent_of_their_mean_size": 25.7}, "HSE06 against r²SCAN+rVV10": {"on_each_member's_sign": {"agree": 3, "disagree": 0, "too_close_to_tell": 1}, "on_each_pair's_order": {"agree": 6, "disagree": 0}, "mean_difference": -3.25, "mean_absolute_difference_as_percent_of_the_mean_size": 12.1, "mean_absolute_difference_in_changes_between_members_as_percent_of_their_mean_size": 20.4}}}, {"quantity": "the polarisation that reverses by the tetragonal structure, in μC/cm²", "methods_and_checks": ["DFT, from structures that the learned potential PET-MAD proposed. Each semilocal functional has its own relaxations, and any other method is a single point on those of r²SCAN+rVV10. The nearest checks against measurements follow, for r²SCAN+rVV10. The polarisation by the tetragonal route, against spontaneous ones inferred from Y-doped HfO2 films: 12% off on 3 values (mark 20%). This met our marks. That polarisation, against √3 times the remanent one of (111) HfO2 films with Ce, Y or Zr: 2.1 times as large on 5 values (mark 20%); the changes are 46% off; 2 of 2 go the right way. This missed our marks. A remanent value counts only the part of a film that is polar and switches."], "members": [{"member": "n = 0 (Zr32O64)", "r²SCAN+rVV10": 53.7, "r²SCAN": 51.7, "PBEsol": 54.5, "LDA": 56.4}, {"member": "n = 1 (Zr30GdNbO64)", "r²SCAN+rVV10": 53.4, "r²SCAN": 51.1, "PBEsol": 54.1, "LDA": 56.2}, {"member": "n = 2 (Zr28Gd2Nb2O64)", "r²SCAN+rVV10": 53.0, "r²SCAN": 50.5, "PBEsol": 53.7, "LDA": 55.9}, {"member": "n = 4 (Zr24Gd4Nb4O64)", "r²SCAN+rVV10": 51.9, "r²SCAN": 48.2, "PBEsol": 52.6, "LDA": 55.4}], "agreement": {"margin": 0.3, "all methods": {"on_each_member's_sign": {"agree": 4, "disagree": 0}, "on_each_pair's_order": {"agree": 4, "disagree": 0, "too_close_to_tell": 2}}, "r²SCAN against r²SCAN+rVV10": {"on_each_member's_sign": {"agree": 4, "disagree": 0}, "on_each_pair's_order": {"agree": 5, "disagree": 0, "too_close_to_tell": 1}, "mean_difference": -2.62, "mean_absolute_difference_as_percent_of_the_mean_size": 5.0, "mean_absolute_difference_in_changes_between_members_as_percent_of_their_mean_size": 91.4}, "PBEsol against r²SCAN+rVV10": {"on_each_member's_sign": {"agree": 4, "disagree": 0}, "on_each_pair's_order": {"agree": 5, "disagree": 0, "too_close_to_tell": 1}, "mean_difference": 0.725, "mean_absolute_difference_as_percent_of_the_mean_size": 1.4, "mean_absolute_difference_in_changes_between_members_as_percent_of_their_mean_size": 5.2}, "LDA against r²SCAN+rVV10": {"on_each_member's_sign": {"agree": 4, "disagree": 0}, "on_each_pair's_order": {"agree": 4, "disagree": 0, "too_close_to_tell": 2}, "mean_difference": 2.97, "mean_absolute_difference_as_percent_of_the_mean_size": 5.6, "mean_absolute_difference_in_changes_between_members_as_percent_of_their_mean_size": 43.1}}}, {"quantity": "the polarisation that reverses across the cation planes, in μC/cm²", "methods_and_checks": ["DFT, from structures that the learned potential PET-MAD proposed. Each semilocal functional has its own relaxations, and any other method is a single point on those of r²SCAN+rVV10. The nearest checks against measurements follow, for r²SCAN+rVV10. The polarisation by the tetragonal route, against spontaneous ones inferred from Y-doped HfO2 films: 12% off on 3 values (mark 20%). This met our marks. That polarisation, against √3 times the remanent one of (111) HfO2 films with Ce, Y or Zr: 2.1 times as large on 5 values (mark 20%); the changes are 46% off; 2 of 2 go the right way. This missed our marks. A remanent value counts only the part of a film that is polar and switches."], "members": [{"member": "n = 0 (Zr32O64)", "r²SCAN+rVV10": 66.5, "r²SCAN": 67.8, "PBEsol": 66.2, "LDA": 66.1}, {"member": "n = 1 (Zr30GdNbO64)", "r²SCAN+rVV10": 66.4, "r²SCAN": 68.1, "PBEsol": 66.3, "LDA": 66.1}, {"member": "n = 2 (Zr28Gd2Nb2O64)", "r²SCAN+rVV10": 66.3, "r²SCAN": 68.1, "PBEsol": 66.3, "LDA": 66.0}, {"member": "n = 4 (Zr24Gd4Nb4O64)", "r²SCAN+rVV10": 66.8, "r²SCAN": 69.6, "PBEsol": 66.7, "LDA": 66.0}], "agreement": {"margin": 0.3, "all methods": {"on_each_member's_sign": {"agree": 4, "disagree": 0}, "on_each_pair's_order": {"agree": 0, "disagree": 0, "too_close_to_tell": 6}}, "r²SCAN against r²SCAN+rVV10": {"on_each_member's_sign": {"agree": 4, "disagree": 0}, "on_each_pair's_order": {"agree": 2, "disagree": 0, "too_close_to_tell": 4}, "mean_difference": 1.9, "mean_absolute_difference_as_percent_of_the_mean_size": 2.9, "mean_absolute_difference_in_changes_between_members_as_percent_of_their_mean_size": null}, "PBEsol against r²SCAN+rVV10": {"on_each_member's_sign": {"agree": 4, "disagree": 0}, "on_each_pair's_order": {"agree": 2, "disagree": 0, "too_close_to_tell": 4}, "mean_difference": -0.125, "mean_absolute_difference_as_percent_of_the_mean_size": 0.2, "mean_absolute_difference_in_changes_between_members_as_percent_of_their_mean_size": null}, "LDA against r²SCAN+rVV10": {"on_each_member's_sign": {"agree": 4, "disagree": 0}, "on_each_pair's_order": {"agree": 0, "disagree": 0, "too_close_to_tell": 6}, "mean_difference": -0.45, "mean_absolute_difference_as_percent_of_the_mean_size": 0.7, "mean_absolute_difference_in_changes_between_members_as_percent_of_their_mean_size": null}}}]}